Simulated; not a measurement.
{"formula": "RbTeF6", "space_group": "R-3m", "property": "effective masses", "method": {"name": "r²SCAN without spin–orbit coupling or phonons, as the bare bands' conductivity masses, averaged over each edge's carriers at 300 K", "program": "The DFT code and BoltzTraP2 26.3.1"}, "notes": ["A carrier's mass is the harmonic mean over directions.", "The distance to the next band is the least at one k-point, among the states within 0.1 eV of the edge.", "The moments are held in their order, which a real crystal may have lost at 300 K. Another order, even of nearly the same energy, can halve or double a heavy mass.", "Values are capped at 50 mₑ. A heavier mass is only rough, and the interpolation's noise can make it far too light.", "The magnetic cell is 4 times as large as the crystal's primitive cell. That folds the bands, so the next band can be the same one, brought from another wavevector.", "The remaining notes are on the crystal's structure and ground state.", "r²SCAN can choose the wrong magnetic order, or give one to a crystal that really has none."], "caution": "Some of these results are doubtful; see the notes after them.", "structure": {"cell": {"a": 7.854, "c": 7.779}, "sites": [["Rb", "3a", 0, 0, 0], ["Te", "3b", 0, 0, 0.5], ["F", "18h", 0.1155, 0.8845, 0.6505]], "relaxed_in": "r²SCAN", "starting_structure": "a calculated one from the Alexandria database"}, "values": {"electron_mass_mₑ": 5.8, "electron_masses_by_direction_mₑ": {"in the ab plane": 5.2, "along c": 7.8}, "electron_density_of_states_mass_mₑ": 3.8, "effective_density_of_conduction_states_at_300_K_per_cm3": 1.9e+20, "distance_to_the_next_conduction_band_of_its_spin_eV": 0.1, "hole_mass_mₑ": 28, "hole_masses_by_direction_mₑ": {"in the ab plane": 21, "along c": "over 50"}, "hole_density_of_states_mass_mₑ": 13, "effective_density_of_valence_states_at_300_K_per_cm3": 1.2e+21, "distance_to_the_next_valence_band_of_its_spin_eV": 0.0}, "ground_state": {"method": "r²SCAN", "program": "dft", "energy_above_hull_meV_per_atom": 66, "magnetic_order": "antiferromagnetic"}, "notes_on_the_results": {"notes": ["Holes: 20.9 mₑ in the ab plane and 100 along c, with a harmonic mean of 28.5. Their density-of-states mass, with all bands and valleys, is 13.2 mₑ. At the edge's own wavevector, the next band of its spin lies 0.33 eV lower. Among the states within 0.1 eV of the edge, that vertical distance falls to zero.", "The gap of these bands, 0.62 eV, is well under HSE06's, 1.58, so their edges may be other states than the real ones, or have other shapes.", "The remaining notes are on the crystal's structure and ground state.", "The crystal's relaxation began in space group C2/m with 8 atoms in the primitive cell, and ended within 0.03 Å of the higher symmetry of space group R-3m.", "Each spin is spread over several atoms or lies between them. The spin density's absolute value adds up to 1.07 μB per formula unit, and the moments within atomic spheres, without their signs, to 0.82. The state that counts as parallel spins has a net moment of 1.00 μB per formula unit.", "Where a spin is spread over several atoms, as here, the gap in r²SCAN was typically about half of HSE06's in our tests.", "By the formula's charges, its Te has a partly filled s shell, so in the real crystal those ions may split into two valences, and have no moments. In our tests the lowest forms of BaBiO₃, SrBiO₃ and BiO₂ had two Bi sites and no moments."], "on_the_method": {"known_error": "We have no test on magnets or on bands as narrow as its electrons' and holes', whose masses depend strongly on the functional, and whose real carriers often hop as small polarons."}}, "run_times": {"this_property": ["r²SCAN single point with band energies, 2 runs (32 atoms, 80 k-points, spin-polarised): 2.4 min (bands at 32 k-points) and 2.5 min (bands at 30 k-points) on 4 vCPUs (Intel Xeon).", "r²SCAN single point with band energies, 3 runs (32 atoms, 80 k-points, spin-polarised): from 1.8 min (bands at 193 k-points) to 7.2 min (bands at 320 k-points) on 16 vCPUs (Intel Xeon), summing to 11 min.", "BoltzTraP2, band interpolation and Boltzmann transport (32 atoms, 8 bands, 227 irreducible k-points): 3 s on 4 vCPUs (AMD EPYC).", "Together these used 3.4 vCPU-hours."]}}